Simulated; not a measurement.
{"formula": "C10H8Cl2N2S2Si", "space_group": "P-1", "property": "effective masses", "method": {"name": "r²SCAN+rVV10 without spin–orbit coupling or phonons, as the bare bands' conductivity masses, averaged over each edge's carriers at 300 K", "program": "The DFT code and BoltzTraP2 26.3.1"}, "notes": ["A carrier's mass is the harmonic mean over directions.", "The distance to the next band is the least at one k-point, among the states within 0.1 eV of the edge.", "Coordinates of k are in the reciprocal axes of the conventional cell.", "The remaining notes are on the crystal's structure and ground state.", "In a crystal of molecules, the gap in r²SCAN+rVV10 was typically 35 to 45% narrower than by G₀W₀ in our tests."], "structure": {"cell": {"a": 6.963, "b": 8.034, "c": 12.055, "alpha": 83.22, "beta": 87.16, "gamma": 67.05}, "sites": [["N", "2i", 0.1698, 0.2041, 0.386], ["N", "2i", 0.3242, 0.0735, 0.1872], ["H", "2i", 0.1972, 0.9682, 0.4854], ["H", "2i", 0.2093, 0.0052, 0.9303], ["H", "2i", 0.21, 0.3168, 0.9177], ["H", "2i", 0.2734, 0.5575, 0.4495], ["H", "2i", 0.3288, 0.058, 0.6487], ["H", "2i", 0.3665, 0.3579, 0.6287], ["H", "2i", 0.4885, 0.6233, 0.1703], ["H", "2i", 0.4748, 0.2462, 0.136], ["Si", "2i", 0.0481, 0.2096, 0.2438], ["C", "2i", 0.1881, 0.3672, 0.3731], ["C", "2i", 0.2178, 0.0956, 0.4823], ["C", "2i", 0.2615, 0.4261, 0.4598], ["C", "2i", 0.2909, 0.1469, 0.5713], ["C", "2i", 0.3128, 0.3136, 0.5593], ["C", "2i", 0.3245, 0.9034, 0.1996], ["C", "2i", 0.34, 0.0331, 0.894], ["C", "2i", 0.3407, 0.2077, 0.8853], ["C", "2i", 0.4914, 0.758, 0.1621], ["C", "2i", 0.4876, 0.1067, 0.1421], ["S", "2i", 0.0944, 0.9113, 0.2642], ["S", "2i", 0.0989, 0.4728, 0.2418], ["Cl", "2i", 0.0822, 0.7205, 0.9242], ["Cl", "2i", 0.261, 0.7059, 0.6765]], "relaxed_in": "r²SCAN+rVV10", "starting_structure": "a measured one from the Crystallography Open Database"}, "values": {"electron_mass_mₑ": 4.0, "electron_masses_by_direction_mₑ": {"at 13° from the normal to the ab plane": 1.9, "at 11° from b": 8.0, "at 17° from the normal to the bc plane": 12}, "electron_density_of_states_mass_mₑ": 5.9, "effective_density_of_conduction_states_at_300_K_per_cm3": 3.6e+20, "conduction_bottom_at": "near k = (−0.33, 0.07, 0.11)", "distance_to_the_next_conduction_band_eV": 0.1, "hole_mass_mₑ": 3.3, "hole_masses_by_direction_mₑ": {"at 2° from a": 1.2, "at 22° from [01−1]": 13, "at 15° from [011]": 37}, "hole_density_of_states_mass_mₑ": 6.0, "effective_density_of_valence_states_at_300_K_per_cm3": 3.7e+20, "valence_top_at": "Γ", "distance_to_the_next_valence_band_eV": 0.01}, "ground_state": {"method": "r²SCAN+rVV10", "program": "dft", "energy_above_hull_meV_per_atom": 245, "magnetic_order": "none"}, "notes_on_the_results": {"on_the_method": {"known_error": "We have no test on crystals of molecules or on bands as narrow as its electrons' and holes', whose masses depend strongly on the functional, and whose real carriers often hop as small polarons."}}, "run_times": {"this_property": ["r²SCAN+rVV10 single point with band energies, 6 runs (50 atoms, 18 k-points): from 13 s (bands at 2 k-points) to 52 s (bands at 291 k-points) on 16 vCPUs, summing to 4.2 min.", "BoltzTraP2, band interpolation and Boltzmann transport (50 atoms, 7 bands, 564 irreducible k-points): 5 s on 4 vCPUs (AMD EPYC).", "Together these used 68 vCPU-minutes."]}}